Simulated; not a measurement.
{"conductor": "RuAl (CsCl type)", "boundary": "Σ5 (310)[001] symmetric tilt boundary", "disorientation_deg": 36.9, "guest": "Ru in place of Al", "series": ["The resistance that guests add to the Σ5 (310)[001] symmetric tilt boundary of RuAl (CsCl type)", "The resistance that Ru adds to conductors' grain boundaries"], "method": "Landauer transmission at zero bias between two semi-infinite perfect crystals, from plane-wave PAW DFT in our DFT code, in r²SCAN, PBEsol and LAK (the meta-GGA of Lebeda, Aschebrock and Kümmel), all on one structure. The junction's potential comes from a slab of 102 atoms, with about 15 Å or more of each crystal, k-points that span 38 Å or more, a Gaussian smearing of 0.1 eV and no search for lower electronic states. Each crystal's potential comes from a bulk run of its own. The plane waves fade out smoothly around 450 eV in r²SCAN, 360 eV in PBEsol and 570 eV in LAK. The conductance per area, G, is averaged over the electrons' energies at 300 K, with the atoms at rest, and is summed over 579 inequivalent k-points in r²SCAN, which the program refined. With G₁ and G₂ the perfect crystals' ballistic conductances, the specific resistance is 1/G − (1/G₁ + 1/G₂)/2, a formula that takes the arriving electrons' directions to be randomised. 1 fΩ m² is 10⁻¹⁵ Ω m². Those sizes and methods are of the cell with 3.55 guests per nm². The clean boundary has the same cutoffs, in its own repeat.", "structure_found_by": "The clean boundary is flat, ordered and at 0 K. 759 trials on interatomic potentials, ranked by the learned potential PET-MAD, proposed its forms, at the crystal's own composition. r²SCAN relaxed the best in a periodic bicrystal, whose boundaries are about 13 Å apart, and this is the lowest that ended soundly, or the simplest that ties with it. It was then set between two perfect crystals at r²SCAN's lattice, which were held at the offset of that bicrystal's grains, and r²SCAN relaxed the 18 Å between them again, in a slab with about 7 Å or more of each. At 1.18 guests per nm², a learned potential proposed the guest's sites, r²SCAN relaxed 6 of them, and the lowest sound one was taken. Each denser cell starts from that site in a smaller repeat, with no new search, so it needn't be the lowest form at its coverage, and whether it would form wasn't calculated. Every cell was relaxed as a bicrystal with guests at one of its two boundaries, whose grains could part and slide, and then between perfect crystals as the clean one was. The guests are an ordered array, and not a random one. The dilute guest had no moment over 0.1 μB, so no cell has spin.", "tests": "On 15 ordered grain boundaries in 11 conductors, 25 Å of each crystal in the slab changed the resistance by at most 0.5%. Relaxing a region about 10 Å thicker around each of those boundaries changed its resistance by at most 2%. As a second code, SIESTA with TBtrans repeated 200 of our smaller ordered boundaries in PBEsol, on the same structures and by the same formula. Of those, 95 had a guest, and 183 were drawn at random. It gave no result on 2 more. Our DFT code's whole resistance differed from SIESTA's by a median 1.3%, and by at most 20%. In seven null tests, in which the guest was the host's own atom in a shaken supercell, the resistance came within 1.5% of the clean boundary's, and our margin for a real change is twice that. Without the refined run, what the guests add in the main method moved by a median 0.2% of the clean boundary's resistance, and by at most 3%, in 51 cells of 19 cases. A null test at copper's coherent twin was then 3.6% off, so without that run the margin is 7% at a boundary that reflects under a tenth.", "lab_check": "We found no usable measurement of what a known amount of an impurity adds to a boundary's resistance. On elemental metals' clean boundaries this method missed its lab check, as in earlier studies, since real polycrystals resisted up to several times as much.", "the_dilute_site": {"about": "In r²SCAN, PBEsol and RPBE, on r²SCAN's structures, scaled to each method's lattice, at a fixed length and at 0 K. A negative energy favours the boundary over the guest's lowest such site in the bulk. In 20 tests, twice the area moved such an energy by about 0.04 eV on average (3 to 6% of the mean size), and by 0.2 eV at most. The lab check above isn't of these energies.", "sort": "in place of Al", "distance_from_the_boundary's_plane_A": 0.28}, "by_coverage": [{"guests_per_nm2": 1.18, "guests'_spacing_along_their_rows_and_between_those_A": [8.9, 9.5], "doubts": ["Some of these results are doubtful; see the notes after them."], "results": {"r²SCAN": {"specific_resistance_fOhm_m2": 2.36, "conductance_per_fOhm_m2": 0.3201, "perfect_crystal's_ballistic_conductance_per_fOhm_m2": 1.31, "percent_of_channels_reflected": 75.5, "program's_estimate_of_the_k_sum's_error_in_the_conductance_percent": 0.5}, "PBEsol": {"specific_resistance_fOhm_m2": 2.18, "conductance_per_fOhm_m2": 0.3394, "perfect_crystal's_ballistic_conductance_per_fOhm_m2": 1.31, "percent_of_channels_reflected": 74.1, "program's_estimate_of_the_k_sum's_error_in_the_conductance_percent": 0.8}, "LAK": {"specific_resistance_fOhm_m2": 2.56, "conductance_per_fOhm_m2": 0.3008, "perfect_crystal's_ballistic_conductance_per_fOhm_m2": 1.3, "percent_of_channels_reflected": 76.9, "program's_estimate_of_the_k_sum's_error_in_the_conductance_percent": 0.5}}, "clean_boundary's_specific_resistance_fOhm_m2": {"r²SCAN": 2.39, "PBEsol": 2.24, "LAK": 2.57}, "added_resistance_fOhm_m2": {"r²SCAN": -0.03, "PBEsol": -0.06, "LAK": -0.01}, "added_as_percent_of_the_clean": {"r²SCAN": -1, "PBEsol": -3, "LAK": -1}, "agreement": "The change is within our margin of 3% in every method.", "in_r²SCAN": {"guest's_neighbours_within_1.25_times_its_shortest_bonds_A": {"Al": [2.39, 2.51, 2.76, 2.91, 2.91], "Ru": [2.63, 2.63, 2.73, 2.73]}, "widening_over_the_clean_boundary_A": 0.0, "grains'_slide_from_the_start_A": 0.07, "largest_change_in_a_distance_under_3.5_A_from_the_start_A": 0.03, "guest's_Bader_charge_e": -0.9}, "notes_on_the_results": {"doubts": ["In r²SCAN and PBEsol and LAK this cell or the clean one lacks the second, refined self-consistent run, so their difference is less sure.", "In the transmission's longer slab r²SCAN leaves a force of 0.11 eV/Å on a relaxed atom."]}}, {"guests_per_nm2": 3.55, "guests'_spacing_along_their_rows_and_between_those_A": [3.0, 9.4], "doubts": ["Some of these results are doubtful; see the notes after them."], "results": {"r²SCAN": {"specific_resistance_fOhm_m2": 2.55, "conductance_per_fOhm_m2": 0.3017, "perfect_crystal's_ballistic_conductance_per_fOhm_m2": 1.3, "percent_of_channels_reflected": 76.9, "program's_estimate_of_the_k_sum's_error_in_the_conductance_percent": 0.8}, "PBEsol": {"specific_resistance_fOhm_m2": 2.38, "conductance_per_fOhm_m2": 0.3178, "perfect_crystal's_ballistic_conductance_per_fOhm_m2": 1.31, "percent_of_channels_reflected": 75.8, "program's_estimate_of_the_k_sum's_error_in_the_conductance_percent": 0.8}, "LAK": {"specific_resistance_fOhm_m2": 2.72, "conductance_per_fOhm_m2": 0.2864, "perfect_crystal's_ballistic_conductance_per_fOhm_m2": 1.3, "percent_of_channels_reflected": 78.0, "program's_estimate_of_the_k_sum's_error_in_the_conductance_percent": 0.9}}, "clean_boundary's_specific_resistance_fOhm_m2": {"r²SCAN": 2.39, "PBEsol": 2.24, "LAK": 2.57}, "added_resistance_fOhm_m2": {"r²SCAN": 0.15, "PBEsol": 0.14, "LAK": 0.15}, "added_as_percent_of_the_clean": {"r²SCAN": 6, "PBEsol": 6, "LAK": 6}, "agreement": "All 3 methods with a value have it raise the resistance, by 6%.", "in_r²SCAN": {"guest's_neighbours_within_1.25_times_its_shortest_bonds_A": {"Al": [2.41, 2.5, 2.72], "Ru": [2.58, 2.58, 2.66, 2.66, 2.98, 2.98]}, "widening_over_the_clean_boundary_A": -0.01, "grains'_slide_from_the_start_A": 0.19, "largest_change_in_a_distance_under_3.5_A_from_the_start_A": 0.2, "guest's_Bader_charge_e": -0.78}, "notes_on_the_results": {"doubts": ["In r²SCAN and PBEsol and LAK this cell or the clean one lacks the second, refined self-consistent run, so their difference is less sure.", "In the transmission's longer slab r²SCAN leaves a force of 0.11 eV/Å on a relaxed atom."]}}], "the_boundary": {"about": "In r²SCAN, for the clean boundary in the periodic bicrystal. A bond joins unlike atoms within 3.23 Å. An atom is disturbed if its neighbours lie, as a root mean square, over a tenth of the shortest bond from their places in either grain.", "lattice_constants_A": [2.983, 2.983, 2.983], "energy_J_m2": 1.424, "excess_volume_A3_per_A2": 0.25, "repeat's_area_A2": 28.1, "the_boundary's_plane_is": "no mirror or glide plane", "disturbed_atoms_per_nm2": 42.6, "net_bonds_missing_per_nm2": 21.3, "shortest_distances_A": {"bicrystal": {"Al–Al": 2.65, "Al–Ru": 2.41, "Ru–Ru": 2.57}, "bulk": {"Al–Al": 2.98, "Al–Ru": 2.58, "Ru–Ru": 2.98}}}, "structure_at_3.55_guests_per_nm2": {"guest's_place_among_the_atoms_between_counted_from_0": 18, "repeat_in_the_plane_A": [[2.983, 0.0, 0.0], [0.0, 9.4332, 0.0]], "lower_crystal": {"fills_the_heights_below_A": 3.131, "vectors_A": [[2.983, 0.0, 0.0], [0.0, 9.4332, 0.0], [0.0, -2.83, 0.9433]], "atoms_A": [["Ru", -1.49, 6.698, 4.546], ["Al", 0.002, 5.755, 6.432]]}, "atoms_between_A": [["Al", 0.002, 4.805, 3.61], ["Ru", 1.493, 0.091, 3.597], ["Al", 0.002, 1.977, 4.546], ["Ru", 1.493, 6.704, 4.527], ["Al", 0.002, 8.584, 5.495], ["Ru", 1.493, 3.859, 5.504], ["Al", 0.002, 5.783, 6.388], ["Ru", 1.493, 1.038, 6.439], ["Al", 0.002, 2.871, 7.411], ["Ru", 1.493, 7.651, 7.391], ["Ru", 1.493, 4.807, 8.245], ["Al", 0.002, 0.113, 8.314], ["Al", 0.002, 6.62, 9.229], ["Ru", 1.493, 1.952, 9.4], ["Al", 0.002, 3.944, 9.99], ["Ru", 1.493, 8.428, 10.225], ["Al", 0.001, 0.786, 11.099], ["Ru", 1.493, 5.759, 11.242], ["Ru", 0.002, 7.74, 12.209], ["Ru", 0.002, 3.023, 12.221], ["Ru", 1.493, 1.042, 13.188], ["Al", 0.002, 5.502, 13.33], ["Ru", 1.493, 3.711, 14.205], ["Al", 0.001, 8.66, 14.439], ["Ru", 1.493, 6.669, 15.029], ["Al", 0.002, 1.903, 15.201], ["Al", 0.001, 4.83, 16.116], ["Ru", 1.493, 0.091, 16.185], ["Ru", 1.493, 2.934, 17.038], ["Al", 0.001, 7.588, 17.019], ["Ru", 1.493, 5.755, 17.991], ["Al", 0.001, 1.067, 18.041], ["Al", 0.001, 3.868, 18.935], ["Ru", 1.493, 8.576, 18.926], ["Al", 0.001, 6.694, 19.883], ["Ru", 1.493, 1.988, 19.902], ["Al", 0.001, 0.089, 20.82], ["Ru", 1.493, 4.808, 20.833]], "upper_crystal": {"fills_the_heights_above_A": 21.299, "vectors_A": [[-2.983, 0.0, 0.0], [0.0, -9.4332, 0.0], [0.0, 2.83, 0.9433]], "atoms_A": [["Ru", 1.493, 2.925, 17.054], ["Al", 0.001, 3.868, 18.941]]}}, "run_times": ["r²SCAN relaxation between two leads, in our DFT code (66 atoms): 15 s on one H200.", "r²SCAN relaxation of a bicrystal and its third vector, in our DFT code (156 atoms): 85 s on 32 vCPUs (AMD EPYC).", "r²SCAN relaxation of a bicrystal and its third vector, in our DFT code (156 atoms): 15 s on one H200.", "r²SCAN relaxation between two leads, in our DFT code, 2 runs (66 to 198 atoms): 57 to 318 s each on 32 vCPUs (AMD EPYC, AMD EPYC 9755).", "r²SCAN transmission in our DFT code, 3 runs (102 to 306 atoms): 42 to 277 s each on one H100.", "PBEsol transmission in our DFT code, 2 runs (102 to 306 atoms): 64 to 248 s each on one H100.", "LAK transmission in our DFT code, 2 runs (102 to 306 atoms): 71 to 302 s each on one H100.", "PBEsol transmission in our DFT code (102 atoms): 696 s on 32 vCPUs (Intel Xeon).", "LAK transmission in our DFT code (102 atoms): 1,128 s on 32 vCPUs (Intel Xeon).", "r²SCAN relaxation of a bicrystal and its third vector, in our DFT code, 2 runs (52 atoms): 48 to 138 s each on 16 vCPUs (AMD EPYC, Intel Xeon)."]}